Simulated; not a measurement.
{"formula": "Cs6Au2Br3Cl", "space_group": "C2/m", "property": "orbital make-up of the electronic states", "method": {"name": "r²SCAN+rVV10, with Löwdin's projections of the states", "program": "our DFT code", "known_error": "In our tests on 61 crystals, our DFT code and VASP agreed within 0.05 eV on a centre and 1 point on a share nine times in ten, but another choice of orbitals often changes a share by 10 to 60% of itself, and typically moves a centre by 0.1 eV, or by 0.3 for an early metal's d and 0.7 for a metal's p."}, "notes": ["Our DFT code projects the states on free atoms' orbitals, made orthogonal by Löwdin's method, and our own script averages over energy, so counts and shares are approximate.", "A shell's centre is the mean energy of the middle 80% of its filled states, over all its element's atoms, and its marks are the means around their 10% and 90% points. Its count includes its share of the bonds, so a formally empty shell has one too.", "Energies are from the valence-band top, and states are counted down to −12 eV, or −17 for Cs 5p, Br 4p and Cl 3p. A shell may have gaps between its marks, so its centre is a mean and needn't be a level. Weight in a distant band can pull a mark far out, and the centre too.", "The shares of the highest filled and the lowest empty state are means over any states that are degenerate with them. Those within 0.3 eV can differ, since a flatter band nearby can outweigh that state.", "The empty d shell of Cs isn't projected on, so the other atoms' shares take in part of that weight.", "These states are calculated without spin–orbit coupling, which would split Au 5d, Br 4p and Cs 5p.", "The remaining notes are on the crystal's structure and ground state.", "In our tests on compounds of Rh, Ir, Pd, Pt or Au with oxygen or a halogen, the gap in r²SCAN+rVV10 was typically 30 to 50% narrower than HSE06's, which may itself be too wide."], "caution": "Some of these results are doubtful; see the notes after them.", "structure": {"cell": {"a": 22.041, "b": 5.038, "c": 10.136, "beta": 103.49}, "sites": [["Cs", "4i", 0.1632, 0, 0.5842], ["Cs", "4i", 0.1668, 0, 0.0851], ["Cs", "4i", 0.4999, 0, 0.7411], ["Au", "4i", 0.3335, 0, 0.1648], ["Br", "2a", 0, 0, 0], ["Br", "4i", 0.332, 0, 0.6636], ["Cl", "2c", 0, 0, 0.5]], "relaxed_in": "r²SCAN+rVV10", "starting_structure": "a calculated one from the Alexandria database"}, "values": {"filled_shells": {"Cs 5p": {"electrons_per_atom": 6.0, "centre_eV": -7.29, "lower_mark_eV": -7.5, "upper_mark_eV": -7.2}, "Au 5d": {"electrons_per_atom": 10.0, "centre_eV": -1.09, "lower_mark_eV": -1.2, "upper_mark_eV": -1.0}, "Br 4p": {"electrons_per_atom": 5.8, "centre_eV": -1.33, "lower_mark_eV": -1.6, "upper_mark_eV": -1.1}, "Cl 3p": {"electrons_per_atom": 5.8, "centre_eV": -1.69, "lower_mark_eV": -1.8, "upper_mark_eV": -1.4}}, "shares_within_0.3_eV_of_the_valence_band_top_percent": {"Br 4p": 6, "the rest": 94}, "shares_within_0.3_eV_of_the_conduction_band_bottom_percent": {"Br 4p": 2, "the rest": 98}, "shares_of_the_highest_filled_state_percent": {"Br 4p": 5, "the rest": 95}, "shares_of_the_lowest_empty_state_percent": {"Cl 3p": 1, "the rest": 99}}, "ground_state": {"method": "r²SCAN+rVV10", "program": "our DFT code", "energy_above_hull_meV_per_atom": 67, "magnetic_order": "none"}, "notes_on_the_results": {"notes": ["The highest energy at which Cs 5p holds most of the states is −7.14 eV, and the next band begins 5.25 eV above that.", "The rest of the states lies in shells that aren't named, such as most elements' outer s, or in no orbital, as between the atoms. At the valence-band top and conduction-band bottom it is so large that the named shells are a poor description. Most metals' empty p shells aren't projected on, so their neighbours' counts and shares take in part of that weight."]}, "run_times": {"this_property": ["Our DFT code, r²SCAN+rVV10 single point with density of states (12 atoms, 75 k-points, 864-point k-mesh for the density of states): 97 s on 16 vCPUs (Intel Xeon)."]}}